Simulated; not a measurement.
{"formula": "Sr2ZnAl3", "space_group": "Cm", "property": "orbital make-up of the electronic states", "method": {"name": "r²SCAN, with Löwdin's projections of the states", "program": "our DFT code", "known_error": "In our tests on 61 crystals, our DFT code and VASP agreed within 0.05 eV on a centre and 1 point on a share nine times in ten, but another choice of orbitals often changes a share by 10 to 60% of itself, and typically moves a centre by 0.1 eV, or by 0.3 for an early metal's d and 0.7 for a metal's p."}, "notes": ["Our DFT code projects the states on free atoms' orbitals, made orthogonal by Löwdin's method, and our own script averages over energy, so counts and shares are approximate.", "A shell's centre is the mean energy of the middle 80% of its filled states, over all its element's atoms, and its marks are the means around their 10% and 90% points. Its count includes its share of the bonds, so a formally empty shell has one too.", "In our tests against measurement (in arXiv:1505.05245 and arXiv:2007.11150), r²SCAN put the d states of Zn and Cd 1.6 to 3.2 eV too high.", "Energies are from the Fermi level, and states are counted down to −17 eV. A shell may have gaps between its marks, so its centre is a mean and needn't be a level. Weight in a distant band can pull a mark far out, and the centre too.", "Densities of states are of both spins, and are converged to about 5%, except beside narrow peaks and in dips. Those at the Fermi level are averaged over about 0.1 eV, so beside a steep edge they take in its tail.", "The rest of the states lies in shells that aren't named, such as most elements' outer s, or in no orbital, as between the atoms. Most metals' empty p shells aren't projected on, so their neighbours' counts and shares take in part of that weight.", "The empty d shell of Sr is projected on for the shares, and not for the counts.", "The d shell of Sr is wide enough to take in part of the neighbours' states, so its weight at the Fermi level can be too high."], "structure": {"cell": {"a": 11.138, "b": 4.716, "c": 7.862, "beta": 134.24}, "sites": [["Sr", "2a", 0, 0, 0], ["Sr", "2a", 0.1045, 0, 0.6078], ["Zn", "2a", 0.3862, 0, 0.57], ["Al", "2a", 0.3915, 0, 0.2116], ["Al", "2a", 0.7121, 0, 0.0287], ["Al", "2a", 0.7172, 0, 0.3987]], "relaxed_in": "r²SCAN", "starting_structure": "a calculated one from the Alexandria database"}, "values": {"filled_shells": {"Zn 3d": {"electrons_per_atom": 10.0, "centre_eV": -7.13, "lower_mark_eV": -7.2, "upper_mark_eV": -7.0}, "Al 3p": {"electrons_per_atom": 2.8, "centre_eV": -1.99, "lower_mark_eV": -5.3, "upper_mark_eV": -0.4}}, "states_at_the_fermi_level_per_eV_per_atom": 0.37, "mean_states_per_eV_per_atom_in_ranges_from_the_fermi_level": {"−1.5 to 0 eV": 0.56, "−0.3 to 0 eV": 0.53, "0 to 0.3 eV": 0.29, "0 to 1.5 eV": 0.42}, "shares_at_the_fermi_level_percent": {"Al 3p": 50, "Sr 4d": 36, "the rest": 14}, "states_at_the_fermi_level_per_eV_per_atom_of_its_element": {"Sr 4d": 0.4, "Zn 3d": 0.009, "Al 3p": 0.37}}, "ground_state": {"method": "r²SCAN", "program": "our DFT code", "energy_above_hull_meV_per_atom": 13, "magnetic_order": "none"}, "notes_on_the_results": {"notes": ["Within 1.5 eV of the Fermi level the density of states, per eV and atom and averaged over about 0.1 eV, is highest (0.71) at −1.25 eV. It stays above half of that from −2.12 to +0.03 eV, which reaches beyond those 1.5 eV. Within 1.5 eV of the Fermi level it is lowest (0.16) at +0.50 eV."]}, "run_times": {"this_property": ["Our DFT code, r²SCAN single point with density of states, 2 runs (6 atoms, 9×9×9 k-mesh, 16×16×16 k-mesh for the density of states): 56 to 71 s each on 16 vCPUs (AMD EPYC).", "Of these, the runs added for the analysis of the shells (methods run: r²SCAN) used 19 vCPU-minutes.", "Of these, the runs added for the analysis of the Fermi level (methods run: r²SCAN) used 15 vCPU-minutes.", "A calculation may also rest on runs that weren't added for it."]}}